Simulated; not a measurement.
{"formula": "La2ScMg", "space_group": "P4/mmm", "property": "plasma frequency and Fermi velocity", "method": {"name": "r²SCAN", "program": "The DFT code and BoltzTraP2 26.3.1", "known_error": "In our tests on 28 metals, its plasma frequencies missed the measured ones by 13% in the median and were mostly too high, most of all in the magnets Fe and FeSn, at 1.7 and 2.6 times the measured."}, "notes": ["BoltzTraP2 interpolated the bands from 405 irreducible k-points. The sums over the Fermi surface are at 300 K, without spin–orbit coupling. The plasma frequency is Drude's, unscreened. All electrons are taken to have one mean free path λ, which isn't calculated. Correlations that make electrons heavier are left out."], "structure": {"cell": {"a": 5.709, "c": 3.813}, "sites": [["La", "2e", 0, 0.5, 0.5], ["Sc", "1a", 0, 0, 0], ["Mg", "1c", 0.5, 0.5, 0]], "relaxed_in": "r²SCAN", "starting_structure": "a calculated one from the Alexandria database"}, "values": {"plasma_frequency_eV": 3.43, "rms_fermi_velocity_1e5_m_per_s": 3.53, "resistivity_times_mean_free_path_1e-16_ohm_m2": 16.0, "lowest_plasma_frequency_eV": 3.37, "highest_plasma_frequency_eV": 3.53, "resistivity_times_mean_free_path_along_best_axis_1e-16_ohm_m2": 14.4, "resistivity_times_mean_free_path_along_worst_axis_1e-16_ohm_m2": 16.9}, "ground_state": {"method": "r²SCAN", "program": "dft", "energy_above_hull_meV_per_atom": 68, "magnetic_order": "none"}, "notes_on_the_results": {"notes": ["The plasma frequency is 3.37 eV in the ab plane and 3.53 along c, with a root mean square of 3.43. On their own k-mesh, these sums have 1.12 states per eV and atom at the Fermi level.", "The resistivity times λ is 16.9 × 10⁻¹⁶ Ω m² in the ab plane and 14.4 along c, with a harmonic mean of 16.0."]}, "run_times": {"this_property": ["r²SCAN single point with band energies, 5 runs (4 atoms, 350 k-points): from 13 s (bands at 70 k-points) to 32 s (bands at 320 k-points) on 4 vCPUs (Intel Xeon), summing to 98 s.", "BoltzTraP2, band interpolation and Boltzmann transport, 3 runs (4 atoms, 4 bands): from 4 s (70 irreducible k-points) to 4 s (405 irreducible k-points) on 4 vCPUs (AMD EPYC), summing to 12 s.", "Together these used 7.3 vCPU-minutes."]}}